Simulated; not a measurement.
{"formula": "Ti2NiPtGa2", "space_group": "P-6m2", "property": "magnetic moments under pressure", "method": {"name": "r²SCAN, from cells of slightly less and more volume with the shape and atoms relaxed, at 0 K", "program": "dft", "known_error": "In our tests of r²SCAN on three strongly magnetic metals, the net moment's fall with pressure was within 12% of the measured one in two of them, but three times too small in YFe₂, and in 29 crystals whose d ln m/d ln V was 1 or more, another meta-GGA found no magnetic order in half, and typically differed by a factor of two in the rest."}, "notes": ["The values leave out spin–orbit coupling."], "caution": "The crystal's structure or ground state is in some doubt; see the notes after the results.", "structure": {"cell": {"a": 4.278, "c": 5.507}, "sites": [["Ti", "2g", 0, 0, 0.24], ["Ni", "1c", "1/3", "2/3", 0], ["Pt", "1f", "2/3", "1/3", 0.5], ["Ga", "1d", "1/3", "2/3", 0.5], ["Ga", "1e", "2/3", "1/3", 0]], "relaxed_in": "r²SCAN", "starting_structure": "a calculated one from the Open Quantum Materials Database"}, "values": {"log_moment_slope_with_log_volume": 2.26, "hydrostatic_bulk_modulus_GPa": 157}, "ground_state": {"method": "r²SCAN", "program": "dft", "energy_above_hull_meV_per_atom": 45, "magnetic_order": "antiferromagnetic"}, "notes_on_the_results": {"notes": ["With 2% less and more volume (steps of 0.02 in ln V), and the shape and atoms relaxed, in the same magnetic order, the pressure changes by +3.28 and −3.01 GPa, which is a bulk modulus of 157 GPa. Each 1% of volume changes a by 0.23% and c by 0.54%.", "The integral of the spin density's size, which is 0.20 μB per atom, changes by −4.61% when squeezed and by +4.45% when stretched, so d ln m/d ln V is 2.26.", "The remaining notes are on the crystal's structure and ground state.", "DFT often gives a metal weak moments that the real one lacks, so this one's may not be real."]}, "run_times": {"this_property": ["r²SCAN relaxation in a fixed cell, 6 runs (12 atoms, 540 k-points, spin-polarised): from 41 s (1 step) to 87 s (3 steps) on 16 vCPUs (AMD EPYC), summing to 6.1 min."]}}